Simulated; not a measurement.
{"series": "A free film of hexagonal (P-3m1) La2O3 with (11-20) faces, 8 layers of cations thick, at its crystal's own lattice, with n × (H2O taken up) on each face of the cell", "what_changes": "the number n", "about": "These values are gathered from the members' own records, and the series may have further members that aren't given here. A pair of members is compared in the methods that have both. The methods disagree on it if two put it in opposite orders, each by more than any stated margin, and it's otherwise too close to tell if one is within that margin. Signs are counted likewise. A percentage is null where the mean size is within the margin. Agreement between methods doesn't show that they're right.", "quantities": [{"quantity": "the mean surface energy of its two faces, against free H2O at 0 K, in J/m²", "methods_and_checks": ["Single points, in VASP unless another code is named, on r²SCAN+rVV10 structures that the learned potential PET-MAD searched, at 0 K with static nuclei. One-shot HSE06 is HSE06's energy and levels on r²SCAN+rVV10's orbitals, without self-consistency. r²SCAN+rVV10's adsorption energies of water, with no vibrations, against 10 heats measured on oxides' powders: 39% off on average (our mark is 25%), and 10 are too large in size; the changes between them are 59% off (mark 50%), and 26 of 33 go the right way. This missed our marks. r²SCAN+rVV10's adsorption energies of water and ammonia, with no vibrations, against 6 from thermal desorption off single faces of TiO2 and MgO: 24% off on average (our mark is 25%), and 5 are too large in size; the changes between them are 40% off (mark 50%), and 6 of 6 go the right way. This met our marks. r²SCAN+rVV10's surface energies with water, against 7 measured on powders: 62% off on average (our mark is 25%), and 0 are too large in size; the changes between them are 92% off (mark 50%), and 13 of 17 go the right way. This missed our marks. A search with twice the effort, from another seed, found a lower form, by over 0.02 J/m², in 3 of 34 films with an ending or moved ions that keep their phase. The largest gain was 0.09 J/m², or 8% of their mean surface energy. The records give the forms so found, but a film with no such start may have missed as much."], "members": [{"member": "n = 2", "r²SCAN+rVV10": -0.025, "r²SCAN": -0.113, "PBEsol": -0.044, "LDA": -0.142, "one-shot HSE06": -0.088, "HSE06": -0.088}, {"member": "n = 4", "note": "Some of its molecules are on no cation, and its levels depend on how those are turned, so they aren't compared.", "r²SCAN+rVV10": -0.794, "r²SCAN": -0.807, "PBEsol": -0.833, "LDA": -1.182, "one-shot HSE06": -0.725}], "agreement": {"margin": 0.02, "all methods": {"on_each_member's_sign": {"agree": 2, "disagree": 0}, "on_each_pair's_order": {"agree": 1, "disagree": 0}}, "r²SCAN against r²SCAN+rVV10": {"on_each_member's_sign": {"agree": 2, "disagree": 0}, "on_each_pair's_order": {"agree": 1, "disagree": 0}, "mean_difference": -0.0505, "mean_absolute_difference_as_percent_of_the_mean_size": 12.3, "mean_absolute_difference_in_changes_between_members_as_percent_of_their_mean_size": 9.8}, "PBEsol against r²SCAN+rVV10": {"on_each_member's_sign": {"agree": 2, "disagree": 0}, "on_each_pair's_order": {"agree": 1, "disagree": 0}, "mean_difference": -0.029, "mean_absolute_difference_as_percent_of_the_mean_size": 7.1, "mean_absolute_difference_in_changes_between_members_as_percent_of_their_mean_size": 2.6}, "LDA against r²SCAN+rVV10": {"on_each_member's_sign": {"agree": 2, "disagree": 0}, "on_each_pair's_order": {"agree": 1, "disagree": 0}, "mean_difference": -0.252, "mean_absolute_difference_as_percent_of_the_mean_size": 61.7, "mean_absolute_difference_in_changes_between_members_as_percent_of_their_mean_size": 35.2}, "one-shot HSE06 against r²SCAN+rVV10": {"on_each_member's_sign": {"agree": 2, "disagree": 0}, "on_each_pair's_order": {"agree": 1, "disagree": 0}, "mean_difference": 0.003, "mean_absolute_difference_as_percent_of_the_mean_size": 16.1, "mean_absolute_difference_in_changes_between_members_as_percent_of_their_mean_size": 17.2}}}, {"quantity": "the film's energy over the compound's usual crystal, against free H2O at 0 K, in meV per cation", "methods_and_checks": ["Single points, in VASP unless another code is named, on r²SCAN+rVV10 structures that the learned potential PET-MAD searched, at 0 K with static nuclei. One-shot HSE06 is HSE06's energy and levels on r²SCAN+rVV10's orbitals, without self-consistency. r²SCAN+rVV10's adsorption energies of water, with no vibrations, against 10 heats measured on oxides' powders: 39% off on average (our mark is 25%), and 10 are too large in size; the changes between them are 59% off (mark 50%), and 26 of 33 go the right way. This missed our marks. r²SCAN+rVV10's adsorption energies of water and ammonia, with no vibrations, against 6 from thermal desorption off single faces of TiO2 and MgO: 24% off on average (our mark is 25%), and 5 are too large in size; the changes between them are 40% off (mark 50%), and 6 of 6 go the right way. This met our marks. r²SCAN+rVV10's surface energies with water, against 7 measured on powders: 62% off on average (our mark is 25%), and 0 are too large in size; the changes between them are 92% off (mark 50%), and 13 of 17 go the right way. This missed our marks. A search with twice the effort, from another seed, found a lower form, by over 0.02 J/m², in 3 of 34 films with an ending or moved ions that keep their phase. The largest gain was 0.09 J/m², or 8% of their mean surface energy. The records give the forms so found, but a film with no such start may have missed as much."], "members": [{"member": "n = 2", "r²SCAN+rVV10": -8.1, "r²SCAN": -36.4, "PBEsol": -14.0, "LDA": -45.8, "one-shot HSE06": -28.4, "HSE06": -28.5}, {"member": "n = 4", "note": "Some of its molecules are on no cation, and its levels depend on how those are turned, so they aren't compared.", "r²SCAN+rVV10": -256.2, "r²SCAN": -260.5, "PBEsol": -268.6, "LDA": -381.2, "one-shot HSE06": -234.0}], "agreement": {"margin": 3.0, "all methods": {"on_each_member's_sign": {"agree": 2, "disagree": 0}, "on_each_pair's_order": {"agree": 1, "disagree": 0}}, "r²SCAN against r²SCAN+rVV10": {"on_each_member's_sign": {"agree": 2, "disagree": 0}, "on_each_pair's_order": {"agree": 1, "disagree": 0}, "mean_difference": -16.3, "mean_absolute_difference_as_percent_of_the_mean_size": 12.3, "mean_absolute_difference_in_changes_between_members_as_percent_of_their_mean_size": 9.7}, "PBEsol against r²SCAN+rVV10": {"on_each_member's_sign": {"agree": 2, "disagree": 0}, "on_each_pair's_order": {"agree": 1, "disagree": 0}, "mean_difference": -9.15, "mean_absolute_difference_as_percent_of_the_mean_size": 6.9, "mean_absolute_difference_in_changes_between_members_as_percent_of_their_mean_size": 2.6}, "LDA against r²SCAN+rVV10": {"on_each_member's_sign": {"agree": 2, "disagree": 0}, "on_each_pair's_order": {"agree": 1, "disagree": 0}, "mean_difference": -81.3, "mean_absolute_difference_as_percent_of_the_mean_size": 61.6, "mean_absolute_difference_in_changes_between_members_as_percent_of_their_mean_size": 35.2}, "one-shot HSE06 against r²SCAN+rVV10": {"on_each_member's_sign": {"agree": 2, "disagree": 0}, "on_each_pair's_order": {"agree": 1, "disagree": 0}, "mean_difference": 0.95, "mean_absolute_difference_as_percent_of_the_mean_size": 16.1, "mean_absolute_difference_in_changes_between_members_as_percent_of_their_mean_size": 17.1}}}, {"quantity": "the energy of the change from the bare film, against free H2O at 0 K, in eV for each (H2O taken up)", "methods_and_checks": ["Single points, in VASP unless another code is named, on r²SCAN+rVV10 structures that the learned potential PET-MAD searched, at 0 K with static nuclei. One-shot HSE06 is HSE06's energy and levels on r²SCAN+rVV10's orbitals, without self-consistency. r²SCAN+rVV10's adsorption energies of water, with no vibrations, against 10 heats measured on oxides' powders: 39% off on average (our mark is 25%), and 10 are too large in size; the changes between them are 59% off (mark 50%), and 26 of 33 go the right way. This missed our marks. r²SCAN+rVV10's adsorption energies of water and ammonia, with no vibrations, against 6 from thermal desorption off single faces of TiO2 and MgO: 24% off on average (our mark is 25%), and 5 are too large in size; the changes between them are 40% off (mark 50%), and 6 of 6 go the right way. This met our marks. r²SCAN+rVV10's surface energies with water, against 7 measured on powders: 62% off on average (our mark is 25%), and 0 are too large in size; the changes between them are 92% off (mark 50%), and 13 of 17 go the right way. This missed our marks. A search with twice the effort, from another seed, found a lower form, by over 0.02 J/m², in 3 of 34 films with an ending or moved ions that keep their phase. The largest gain was 0.09 J/m², or 8% of their mean surface energy. The records give the forms so found, but a film with no such start may have missed as much."], "members": [{"member": "n = 2", "r²SCAN+rVV10": -1.73, "r²SCAN": -1.599, "PBEsol": -1.44, "LDA": -1.758, "one-shot HSE06": -1.458, "HSE06": -1.459}, {"member": "n = 4", "note": "Some of its molecules are on no cation, and its levels depend on how those are turned, so they aren't compared.", "r²SCAN+rVV10": -1.361, "r²SCAN": -1.248, "PBEsol": -1.229, "LDA": -1.549, "one-shot HSE06": -1.14}], "agreement": {"margin": 0.03, "all methods": {"on_each_member's_sign": {"agree": 2, "disagree": 0}, "on_each_pair's_order": {"agree": 1, "disagree": 0}}, "r²SCAN against r²SCAN+rVV10": {"on_each_member's_sign": {"agree": 2, "disagree": 0}, "on_each_pair's_order": {"agree": 1, "disagree": 0}, "mean_difference": 0.122, "mean_absolute_difference_as_percent_of_the_mean_size": 7.9, "mean_absolute_difference_in_changes_between_members_as_percent_of_their_mean_size": 4.9}, "PBEsol against r²SCAN+rVV10": {"on_each_member's_sign": {"agree": 2, "disagree": 0}, "on_each_pair's_order": {"agree": 1, "disagree": 0}, "mean_difference": 0.211, "mean_absolute_difference_as_percent_of_the_mean_size": 13.7, "mean_absolute_difference_in_changes_between_members_as_percent_of_their_mean_size": 42.8}, "LDA against r²SCAN+rVV10": {"on_each_member's_sign": {"agree": 2, "disagree": 0}, "on_each_pair's_order": {"agree": 1, "disagree": 0}, "mean_difference": -0.108, "mean_absolute_difference_as_percent_of_the_mean_size": 7.0, "mean_absolute_difference_in_changes_between_members_as_percent_of_their_mean_size": 43.4}, "one-shot HSE06 against r²SCAN+rVV10": {"on_each_member's_sign": {"agree": 2, "disagree": 0}, "on_each_pair's_order": {"agree": 1, "disagree": 0}, "mean_difference": 0.247, "mean_absolute_difference_as_percent_of_the_mean_size": 15.9, "mean_absolute_difference_in_changes_between_members_as_percent_of_their_mean_size": 13.8}}}, {"quantity": "the mean surface stress, in N/m", "methods_and_checks": ["Single points, in VASP unless another code is named, on r²SCAN+rVV10 structures that the learned potential PET-MAD searched, at 0 K with static nuclei. One-shot HSE06 is HSE06's energy and levels on r²SCAN+rVV10's orbitals, without self-consistency. It hasn't been checked against measurements. A search with twice the effort, from another seed, found a lower form, by over 0.02 J/m², in 3 of 34 films with an ending or moved ions that keep their phase. The largest gain was 0.09 J/m², or 8% of their mean surface energy. The records give the forms so found, but a film with no such start may have missed as much."], "members": [{"member": "n = 2", "r²SCAN+rVV10": 0.94}, {"member": "n = 4", "note": "Some of its molecules are on no cation, and its levels depend on how those are turned, so they aren't compared.", "r²SCAN+rVV10": -0.45}]}]}